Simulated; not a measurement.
{"formula": "Mg2Zr", "space_group": "I4/mmm", "property": "relaxed structure and formation energy", "method": {"name": "r²SCAN", "program": "dft", "known_error": "On alloys and other crystals with few anions or none in our tests, it missed measured formation enthalpies by 0.05 eV per atom and volumes by 1.5% on average. Its competing phases and elements may have used one too. Put on one zero, their energies agreed within 0.13 meV per atom in nine of ten, but about one magnetic run in fifty ended in another state."}, "notes": ["A learned potential took the relaxation's first steps, and DFT finished it. No distortion of lower symmetry was looked for, except any that an order of spins or orbitals brings, so the crystal may be unstable against one.", "The hull is built from a list of measured and predicted phases of these elements, in the same method. Most of those were relaxed by a learned potential and then loosely by DFT, which in a few left the potential's cell as it was.", "In our tests the cohesive energies of 22 transition metals missed by 0.4 eV per atom on average, and a compound carries its elements' errors in proportion.", "The states at the Fermi level are averaged over about 0.1 eV.", "The formation energy is relative to hcp Mg and ω-Zr (lower in r²SCAN than its usual form).", "r²SCAN can give a metal moments that are too large, or that the real one lacks, and can choose the wrong order."], "caution": "Some of these results are doubtful; see the notes after them.", "values": {"formation_energy_eV_per_atom": -0.003, "energy_above_hull_meV_per_atom": 12, "cohesive_energy_eV_per_atom": 3.04, "band_gap_eV": 0.0, "states_at_fermi_level_per_eV_per_atom": 0.35, "unenhanced_sommerfeld_coefficient_mJ_per_K2_per_mol_of_atoms": 0.82, "density_g_per_cm3": 3.48, "volume_Å3_per_atom": 22.27, "magnetic_order": "antiferromagnetic", "kind_of_order_is_decided_in_this_method": true, "net_moment_μB_per_formula_unit": 0.0, "dimensions_of_bonding": 3, "is_polar": false, "nearest_neighbours_Å": {"Mg–Mg": 3.12, "Mg–Zr": 3.16}, "neighbours": {"Mg": "8 Mg (4 at 3.12 and 4 at 3.19 Å) and 4 Zr at 3.16 Å [cuboctahedron]", "Zr": "8 Mg at 3.16 Å and 4 Zr at 3.19 Å [cuboctahedron]"}, "lowest_mixture_of_other_formulas": [{"formula": "MgZr", "space_group": "P4/nmm", "share_of_atoms": 0.667, "formation_energy_eV_per_atom": -0.023, "structure_is_from": "OQMD"}, {"formula": "Mg", "share_of_atoms": 0.333}], "energy_above_that_mixture_meV_per_atom": 12}, "structure": {"cell": {"a": 3.187, "c": 13.158}, "sites": [["Mg", "4e", 0, 0, 0.3319], ["Zr", "2a", 0, 0, 0]], "relaxed_in": "r²SCAN", "before_relaxation": {"source": "a calculated one from the Alexandria database", "space_group": "I4/mmm", "cell": {"a": 3.196, "c": 13.067}, "sites": [["Mg", "4e", 0, 0, 0.3331], ["Zr", "2a", 0, 0, 0]]}}, "notes_on_the_results": {"notes": ["Another structure of this formula, one from Alexandria in space group C2/m, lies 13 meV per atom above the crystal.", "In its magnetic order, a distortion strains the crystal by up to 0.5% and shifts atoms by up to 0.03 Å, which is averaged out in the structure that is given."]}, "run_times": {"relaxation_and_ground_state": ["The learned potential PET-MAD, first guess at the structure, which DFT may not use (3 atoms): 13 s on 4 vCPUs (AMD EPYC).", "r²SCAN single point, 10 runs: from 5 s (3 atoms, 675 k-points, light settings) to 16 s (12 atoms, 196 k-points, spin-polarised, light settings) on 4 vCPUs (AMD EPYC), summing to 1.8 min.", "r²SCAN single point, 6 runs (spin-polarised): from 8 s (6 atoms, 400 k-points, light settings) to 50 s (12 atoms, 1,152 k-points) on 16 vCPUs (AMD EPYC), summing to 1.9 min.", "r²SCAN relaxation (3 atoms, 512 k-points, spin-polarised, 5 steps): 11 s on 4 vCPUs (AMD EPYC).", "r²SCAN relaxation, 5 runs (spin-polarised): from 15 s (3 atoms, 3,087 k-points, 6 steps) to 81 s (12 atoms, 1,152 k-points, 4 steps) on 16 vCPUs (AMD EPYC), summing to 2.8 min.", "r²SCAN single point with band energies (12 atoms, 1,152 k-points, bands at 241 k-points, spin-polarised): 60 s on 16 vCPUs (AMD EPYC).", "Together these used 99 vCPU-minutes."]}}